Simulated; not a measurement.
{"formula": "Sr3BiN", "space_group": "Pm-3m", "property": "doping limits", "method": {"name": "r²SCAN+rVV10 supercells of the charged native defects, at one k-point, corrected for their size, and set against HSE06's band edges", "program": "VASP 6.6.1, with our DFT code for the band edges and the permittivity, and pydefect 0.10.1 for the correction", "known_error": "Where two crystals' limits differed by 0.75 eV or more, the one with the lower value had reached the higher measured carrier density in 26 of 26 p-type pairs, mostly against three oxides, and 36 of 47 n-type ones, and in wide gaps the limits can be too hopeful by 0.7 eV or more."}, "notes": ["The limits are from vacancies of Sr, Bi and N; interstitial Sr, Bi and N; the antisites N on Sr, Bi on Sr, Sr on N and Sr on Bi. Net charges are in brackets, with any spin. With its electrons paired, each is taken at its usual charges, or, if it has none, at growing charges of both signs, up to one that is too great for it, and beyond 4 only as far as its ions' full charges lead. Unpaired electrons are tried where one of those states has a level for them. A listed state needn't be the defect's stable one anywhere in the gap, and at a high charge may include carriers that the host traps beside it. The supercell has 50 atoms, and its images lie 11.6 Å apart. There, at one mean-value k-point, away from Γ, VASP relaxed 123 defect structures with PBEsol, and then, with r²SCAN+rVV10, each defect's best at each charge that it held. A relaxation stops, often at its first step in the second functional, once it is predicted to gain under 4 meV more in the first or 8 meV in the second, and that gain is counted. One that runs out of steps may have up to 50 meV left. The size correction (after Kumagai and Oba) uses a static permittivity of 28.", "A limit is the Fermi level at which the first of these native defects costs nothing, and says nothing of whether a dopant dissolves or is shallow.", "The remaining notes are on the crystal's structure and ground state.", "The ground state's two gaps alone don't show whether spin–orbit coupling has inverted the bands.", "Without spin–orbit coupling, the gap in r²SCAN+rVV10 of a compound of Pb, Bi or Po can be far wider than the real one, as it is in PbTe and Bi₂Te₃.", "With spin–orbit coupling a gap in r²SCAN+rVV10 is usually too narrow, unless the bands are inverted, so it needn't be nearer the real one than the gap without."], "caution": "The crystal's structure or ground state is in some doubt; see the notes after the results.", "structure": {"cell": {"a": 5.199}, "sites": [["Sr", "3c", 0, 0.5, 0.5], ["Bi", "1a", 0, 0, 0], ["N", "1b", 0.5, 0.5, 0.5]], "relaxed_in": "r²SCAN+rVV10", "starting_structure": "a calculated one from the Materials Project"}, "values": {"host_band_gap_eV": 0.92, "p_type_limit_above_valence_band_eV": 0.03, "n_type_limit_below_conduction_band_eV": -0.93, "growth_for_these_limits": "the best for each doping"}, "ground_state": {"method": "r²SCAN+rVV10", "program": "our DFT code", "energy_above_hull_meV_per_atom": 0, "magnetic_order": "none"}, "notes_on_the_results": {"notes": ["Aligned by the mean electrostatic potential, HSE06's valence-band top lies 0.35 eV below r²SCAN+rVV10's, and its conduction-band bottom 0.08 eV above r²SCAN+rVV10's, whose gap is 0.49 eV with the supercell's settings. These values leave out spin–orbit coupling, which narrows the ground state's gap by 0.21 eV. The chemical potentials are bounded by the crystal's competing phases, calculated in our DFT code with r²SCAN+rVV10 at 0 K, and by N₂ at 1000 K and 1 bar, with free energies from CODATA and the NIST-JANAF tables. Any lower form of its own formula is ignored.", "p-type limit: 0.03 eV, counted from the valence-band top into the gap. With the Fermi level there, the N vacancy (2+, spin 1/2) costs nothing. By HSE06's edges that is too near the edge to tell whether p-type doping is hindered. This is in the growth that favours p-type doping most, with chemical potentials, counted from the elements at 0 K, of −1.15 eV for Sr, −1.06 eV for Bi and −1.03 eV for N, in equilibrium with N₂ gas at 1000 K and 1 bar and solid Sr₃Bi₂ (structure by analogy).", "In that growth, with the Fermi level at the valence-band top, the formation energies, in the order in which the donors would pin it, are −0.06 eV for the N vacancy (2+, spin 1/2), 0.10 eV for the N vacancy (3+), 1.68 eV for interstitial N (2+, spin 1/2), 0.87 eV for the N vacancy (+), 1.07 eV for interstitial N (+, spin 1), 3.26 eV for the Bi vacancy (3+), 2.22 eV for the Bi vacancy (2+, spin 1/2), 6.61 eV for Sr on N (5+), 4.38 eV for Sr on N (3+), 2.94 eV for interstitial Sr (2+), 4.42 eV for interstitial Bi (3+), 4.67 eV for Sr on Bi (3+), 6.74 eV for Sr on N (4+, spin 1/2), 4.18 eV for interstitial Bi (2+, spin 1/2), 2.38 eV for Bi on Sr (+), 2.40 eV for the Bi vacancy (+), 5.12 eV for Sr on Bi (2+, spin 1/2), 2.87 eV for N on Sr (+), 4.03 eV for interstitial Bi (+) and 5.73 eV for Sr on Bi (+, spin 1). Where a defect costs more at a greater charge, by these energies it never takes that charge with the Fermi level in the gap. For a lower form of Sr on N (4+, spin 1/2) there is only a rough estimate from PBEsol, by which it would pin the Fermi level later. Around the N vacancy (2+, spin 1/2), its 6 nearest Sr (at first 2.60 Å away) move about 0.15 Å outwards.", "n-type limit: −0.93 eV, counted from the conduction-band bottom into the gap, and so inside the band. Only with the Fermi level there would the Sr vacancy (2−) cost nothing. This is in the growth that favours n-type doping most, with chemical potentials, counted from the elements at 0 K, of 0.00 eV for Sr, −2.92 eV for Bi and −2.63 eV for N, in equilibrium with elemental Sr and solid Sr₅Bi₃ from the Materials Project.", "In that growth, with the Fermi level at the conduction-band bottom, the formation energies, in the order in which the acceptors would pin it, are 1.87 eV for the Sr vacancy (2−), 5.37 eV for N on Sr (3−), 5.48 eV for Bi on Sr (3−), 4.83 eV for N on Sr (2−, spin 1/2), 5.36 eV for Bi on Sr (2−, spin 1/2), 2.97 eV for interstitial N (−), 3.69 eV for Sr on Bi (−, spin 1), 4.84 eV for N on Sr (−, spin 1), 5.35 eV for interstitial Bi (−) and 5.41 eV for Bi on Sr (−, spin 1). Where a defect costs more at a greater charge, by these energies it never takes that charge with the Fermi level in the gap. Around the Sr vacancy (2−), its 2 nearest N (at first 2.60 Å away) move about 0.2 Å outwards.", "Interstitial N (3+), N on Sr (3+), N on Sr (2+), Bi on Sr (3+), Bi on Sr (2+), Sr on Bi (5+), Sr on Bi (4+) and the Sr vacancy (−) are left out, since each doesn't hold that charge here, and takes electrons from the valence band or from distant atoms. Sr on N (+), the N vacancy (3−), the N vacancy (−), the N vacancy (2−), the Bi vacancy (3−), the Bi vacancy (−), the Bi vacancy (2−), interstitial N (3−), interstitial N (2−), interstitial Bi (3−), interstitial Bi (2−), N on Sr (5−), N on Sr (4−), Bi on Sr (5−), Bi on Sr (4−), Sr on N (−), Sr on Bi (3−) and Sr on Bi (2−) are left out, since each doesn't hold that charge here, and gives electrons to the conduction band or to distant atoms. Whether a defect holds a charge was tested only in PBEsol or r²SCAN, so a state that is left out might be held with the Fermi level between r²SCAN's band edge and HSE06's. Both limits lie beyond r²SCAN's own band edges, so such a state could pin the Fermi level sooner. A hole or an electron in a wide orbital that is made of a band's own states is taken to move with that band's edge from r²SCAN to HSE06. The formation energies above include that change, which is 0.70 eV for the Bi vacancy (3+) and 0.35 eV for interstitial N (2+, spin 1/2). Far inside a band, a charge state that wasn't calculated can form first. So may one that the defect doesn't hold at the band's edge. Such a limit can therefore be too hopeful, by up to about 1 eV.", "The remaining notes are on the crystal's structure and ground state.", "Learned potentials relaxed some other structures of this formula and put them higher, and DFT didn't calculate them, so one may still be lower."]}, "run_times": {"this_property": ["Our DFT code, r²SCAN single point, 2 runs (5 atoms): 5 s (54 k-points) and 6 s (256 k-points) on 4 vCPUs (AMD EPYC).", "Our DFT code, r²SCAN single point with band energies, 3 runs (5 atoms): from 5 s (256 k-points, bands at 2 k-points) to 10 s (256 k-points, bands at 44 k-points) on 4 vCPUs (AMD EPYC), summing to 21 s.", "Our DFT code, HSE06 single point (5 atoms, 108 k-points): 14 s on 16 vCPUs (AMD EPYC).", "Our DFT code, r²SCAN DFPT Γ-point phonons, permittivity and Born charges with their ground state (5 atoms, 256 k-points, 2,048-point k-mesh for the density and further k-points of its own for the field's response): 26 s on 16 vCPUs (AMD EPYC).", "pydefect, finite-size charge corrections, 158 runs: 2 to 3 s each on 4 vCPUs, summing to 6.8 min.", "Its runs, timed or not, include those on the perfect crystal, and any on an element, but not those behind its hull of competing phases."]}}